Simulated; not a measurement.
{"formula": "Hf2Ta3Ge4", "space_group": "P2_1/c", "property": "Bader charges", "method": {"name": "r²SCAN, with Bader's analysis of the density", "program": "our DFT code", "known_error": "In our tests on over 100 crystals, our DFT code's and VASP's mean charges of an element differed by 0.01 e in the median, and by about 0.3 e at most, in perchlorates, where our DFT code's match a calculation with all the electrons."}, "notes": ["Sites are numbered by element in the order of the structure's list, and are given only where an element's atoms differ by 0.05 e or more.", "A Bader charge is not an oxidation state: in a salt it's usually smaller, and in an alloy it also counts how the atoms share the space.", "Our own script averages the atoms' charges, and gives any maximum of the density on a bond between two like atoms of a non-metal or metalloid to those atoms.", "Electrons between the atoms, as in an electride, count as an atom's unless the density has a maximum there.", "The values leave out spin–orbit coupling."], "structure": {"cell": {"a": 6.95, "b": 6.939, "c": 6.824, "beta": 110.16}, "sites": [["Hf", "4e", 0.3157, 0.1688, 0.4495], ["Ta", "2a", 0, 0, 0], ["Ta", "4e", 0.25, 0.6745, 0.2561], ["Ge", "4e", 0.0139, 0.1326, 0.6356], ["Ge", "4e", 0.4203, 0.5331, 0.6535]], "relaxed_in": "r²SCAN", "starting_structure": "a calculated one from the Alexandria database"}, "values": {"mean_charges_e": {"Hf": 1.45, "Ta": 0.81, "Ge": -1.33}, "charges_of_unlike_sites_e": {"Ta1": 0.75, "Ta2": 0.84, "Ge1": -1.28, "Ge2": -1.38}, "mean_basin_volumes_Å3": {"Hf": 14.9, "Ta": 15.7, "Ge": 19.4}}, "ground_state": {"method": "r²SCAN", "program": "our DFT code", "energy_above_hull_meV_per_atom": 0, "magnetic_order": "none"}, "run_times": {"this_property": ["Our DFT code, r²SCAN single point with Bader charges (18 atoms, 280 k-points): 64 s on 16 vCPUs (Intel Xeon)."]}}